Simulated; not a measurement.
{"formula": "LaRhPt2", "space_group": "R-3m", "property": "orbital make-up of the electronic states", "method": {"name": "r²SCAN, with Löwdin's projections of the states", "program": "our DFT code", "known_error": "In our tests on 61 crystals, our DFT code and VASP agreed within 0.05 eV on a centre and 1 point on a share nine times in ten, but another choice of orbitals often changes a share by 10 to 60% of itself, and typically moves a centre by 0.1 eV, or by 0.3 for an early metal's d and 0.7 for a metal's p."}, "notes": ["Our DFT code projects the states on free atoms' orbitals, made orthogonal by Löwdin's method, and our own script averages over energy, so counts and shares are approximate.", "A shell's centre is the mean energy of the middle 80% of its filled states, over all its element's atoms, and its marks are the means around their 10% and 90% points. Its count includes its share of the bonds, so a formally empty shell has one too.", "Energies are from the Fermi level, and states are counted down to −12 eV, or −17 for La 5d. A shell may have gaps between its marks, so its centre is a mean and needn't be a level. Weight in a distant band can pull a mark far out, and the centre too.", "Densities of states are of both spins, and are converged to about 5%, except beside narrow peaks and in dips. Those at the Fermi level are averaged over about 0.1 eV, so beside a steep edge they take in its tail.", "The rest of the states lies in shells that aren't named, such as most elements' outer s, or in no orbital, as between the atoms. Most metals' empty p shells aren't projected on, so their neighbours' counts and shares take in part of that weight.", "The d shell of La is wide enough to take in part of the neighbours' states, so its weight in the filled states and at the Fermi level can be too high.", "The f shell of La is empty in the free atom, so its count is mixed in from other states, and its weight in the filled states and at the Fermi level depends much on the projection.", "These states are calculated without spin–orbit coupling, which would split Pt 5d."], "values": {"filled_shells": {"La 5d": {"electrons_per_atom": 2.1, "centre_eV": -3.15, "lower_mark_eV": -5.7, "upper_mark_eV": -0.7}, "La 4f": {"electrons_per_atom": 0.2, "centre_eV": -2.2, "lower_mark_eV": -4.7, "upper_mark_eV": -0.5}, "Rh 4d": {"electrons_per_atom": 8.3, "centre_eV": -2.17, "lower_mark_eV": -4.8, "upper_mark_eV": -0.6}, "Pt 5d": {"electrons_per_atom": 8.9, "centre_eV": -3.64, "lower_mark_eV": -5.5, "upper_mark_eV": -1.4}}, "states_at_the_fermi_level_per_eV_per_atom": 0.66, "mean_states_per_eV_per_atom_in_ranges_from_the_fermi_level": {"−1.5 to 0 eV": 1.02, "−0.3 to 0 eV": 0.62, "0 to 0.3 eV": 0.72, "0 to 1.5 eV": 0.6}, "shares_at_the_fermi_level_percent": {"Pt 5d": 36, "Rh 4d": 33, "La 5d": 14, "La 4f": 2, "the rest": 15}, "states_at_the_fermi_level_per_eV_per_atom_of_its_element": {"La 5d": 0.38, "La 4f": 0.045, "Rh 4d": 0.87, "Pt 5d": 0.48}}, "structure": {"cell": {"a": 5.41, "c": 26.794}, "sites": [["La", "3a", 0, 0, 0], ["La", "6c", 0, 0, 0.1403], ["Rh", "3b", 0, 0, 0.5], ["Rh", "6c", 0, 0, 0.3323], ["Pt", "18h", 0.1658, 0.8342, 0.2511]], "relaxed_in": "r²SCAN", "starting_structure": "a calculated one from the Open Quantum Materials Database"}, "ground_state": {"method": "r²SCAN", "program": "our DFT code", "energy_above_hull_meV_per_atom": 16, "magnetic_order": "none"}, "notes_on_the_results": {"notes": ["Within 1.5 eV of the Fermi level the density of states, per eV and atom and averaged over about 0.1 eV, is highest (1.52) at −1.05 eV. Within 1.5 eV of the Fermi level it is lowest (0.32) at +0.85 eV."]}, "run_times": {"this_property": ["Our DFT code, r²SCAN single point with density of states (12 atoms, 8×8×8 k-mesh, 14×14×14 k-mesh for the density of states): 46 s on 16 vCPUs (AMD EPYC)."]}}